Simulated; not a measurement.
{"material": "amorphous Ti₀.₇Sc₀.₃O₁.₈₅ on GaN", "family": "amorphous insulators on GaN and silicon carbide", "design": {"channel": "GaN", "host": "Ti", "guest": "Sc", "share": 0.3, "nitrogen": 0}, "what": "one cell of amorphous Ti₀.₇Sc₀.₃O₁.₈₅", "formula": "Sc12Ti28O74", "method": "Quenched from the melt with the learned potential PET-MAD, which also gave the vibrations, and relaxed with its cell in r²SCAN (our DFT code). The gap with vibrations is from one snapshot, so its difference from the gap at rest is noisy. A gap is at Γ. It passes over one filled level for every 20 anions, and up to as many empty ones that are spread over fewer than ten atoms. The number of empty levels that are passed over is 3 in r²SCAN, 2 in HSE06, and in dielectric-dependent PBE0 2 at rest and 1 in the snapshot. So those four gaps may not all end on the same level. With 1 empty level passed over in each, and the same filled ones, the gaps would be 3.36, 4.54, 5.01 and 4.89 eV. Our DFT code is version 0.2.0, and VASP is version 6.6.1, in our patched build r10. PET-MAD gives forces in two ways, as the gradient of its energy and by a quicker direct prediction, which needn't agree with it. This cell was quenched with the gradient, and the glasses in the method's own check against measurements with the direct forces. The optical permittivity is from r²SCAN in VASP.", "check_against_measurements": {"summary": "Barriers for holes were compared with 18 photoemission values from three groups, mostly of simple oxides on GaN. A change of insulator within one group's values was 0.63 eV off, against 1.03 eV for predicting no change, but among the metal oxides alone it was hardly better than predicting no change. Barriers for electrons failed the same check (1.6 eV off, no better than no change), and oxynitrides, the interface's own dipole and the other properties are unchecked.", "properties": {"barrier for holes": {"bar": "missed, with an error in a change of 0.63 eV, where 0.5 was allowed and predicting no change gives 1.03", "least_change_taken_as_resolved": "0.65 eV"}}, "failed": {"barrier for electrons": "an error in a change of 1.63 eV, against a bar of 0.50 and 1.60 for predicting no change"}}, "known_limit": "Against 12 measured cases on GaN and SiC, ten of this method's conduction edges were within about 0.8 eV, as often high as low. MgO's was about 3 eV too low, and that of an oxide of Al and Ti 1.5 eV too high. So a change in the barrier for electrons between insulators was no better than predicting none.", "caveats": ["By our own rule, a cell is partly crystallised if its cations' strongest Bragg peak is over half a perfect crystal's. Glassy ones have 0.15 to 0.4 of it, and some lie between.", "The hybrid's gaps of these glasses can miss those of real films by about 2 eV either way. Silica's is 9.9 eV against a measured 8.9 (Afanas'ev and Stesmans, 2000), and MgO's barriers on GaN are 2.3 eV for holes and 0.1 for electrons, against a measured 1.2 and 2.8 (Supardan and colleagues, 2019)."], "quench_ps": 14.7, "partly_crystallised": false, "density_g_cm3": 3.402, "optical_permittivity_zz": 4.582, "gap_ev": {"r2scan": 3.504, "hse06": 4.707, "dielectric_dependent_pbe0": 5.172, "dielectric_dependent_pbe0_with_vibrations": 4.886}, "cations": {"Sc": {"anions_around": 6.333, "median_bond_angstrom": 2.139}, "Ti": {"anions_around": 5.25, "median_bond_angstrom": 1.918}}, "largest_force_left_ev_angstrom": 0.054, "structure_from_learned_potential": {"lattice_angstrom": [[11.463, 0.0, 0.0], [0.0, 11.463, 0.0], [0.0, 0.0, 11.463]], "sites_fractional": [["O", 0.1416, 0.771, 0.6847], ["O", 0.9554, 0.8329, 0.9222], ["O", 0.9367, 0.8382, 0.5948], ["O", 0.9318, 0.4754, 0.3941], ["Ti", 0.4849, 0.8683, 0.9646], ["Ti", 0.2474, 0.6515, 0.6041], ["Sc", 0.8517, 0.1619, 0.4019], ["Ti", 0.4216, 0.8962, 0.3281], ["O", 0.1975, 0.4277, 0.3495], ["O", 0.6667, 0.094, 0.4096], ["O", 0.1776, 0.0638, 0.4516], ["Ti", 0.6073, 0.1021, 0.2639], ["O", 0.9584, 0.0869, 0.2691], ["O", 0.3375, 0.1292, 0.0599], ["O", 0.3595, 0.3546, 0.1215], ["Ti", 0.6378, 0.0024, 0.79], ["Sc", 0.2288, 0.7474, 0.8475], ["O", 0.2311, 0.1819, 0.7157], ["O", 0.5567, 0.7708, 0.0699], ["Sc", 0.9718, 0.7613, 0.7522], ["O", 0.5977, 0.4962, 0.1407], ["Ti", 0.3792, 0.2059, 0.1871], ["O", 0.3706, 0.9098, 0.0666], ["Ti", 0.4144, 0.9263, 0.6765], ["O", 0.8899, 0.9983, 0.0785], ["O", 0.6234, 0.1559, 0.8338], ["Ti", 0.8834, 0.1571, 0.129], ["O", 0.7816, 0.7831, 0.0569], ["O", 0.4522, 0.4682, 0.8913], ["O", 0.851, 0.6846, 0.4458], ["O", 0.8104, 0.9721, 0.8068], ["O", 0.0336, 0.2516, 0.3952], ["O", 0.1936, 0.7582, 0.4717], ["Ti", 0.9885, 0.4321, 0.0731], ["O", 0.6261, 0.6134, 0.4527], ["O", 0.5846, 0.8869, 0.6694], ["O", 0.9399, 0.593, 0.0625], ["O", 0.6921, 0.8596, 0.4829], ["O", 0.0036, 0.4015, 0.925], ["Ti", 0.8187, 0.9119, 0.9604], ["Ti", 0.1739, 0.0503, 0.7769], ["Ti", 0.6106, 0.9981, 0.5356], ["O", 0.6407, 0.9758, 0.1808], ["Ti", 0.1544, 0.7679, 0.3184], ["O", 0.4577, 0.8781, 0.4783], ["O", 0.6955, 0.4334, 0.3332], ["O", 0.5441, 0.2467, 0.2176], ["O", 0.6484, 0.9276, 0.9365], ["Ti", 0.4738, 0.4415, 0.0382], ["O", 0.3904, 0.5958, 0.538], ["Ti", 0.2675, 0.4841, 0.2099], ["Ti", 0.6836, 0.3632, 0.1949], ["Ti", 0.7018, 0.2721, 0.9005], ["O", 0.3896, 0.769, 0.6735], ["O", 0.8248, 0.1959, 0.9769], ["O", 0.8872, 0.0226, 0.488], ["O", 0.2514, 0.2076, 0.2771], ["Ti", 0.7809, 0.5427, 0.4483], ["Sc", 0.9981, 0.2326, 0.9078], ["O", 0.0089, 0.3857, 0.6037], ["Ti", 0.0566, 0.4107, 0.4527], ["Ti", 0.7269, 0.5556, 0.7664], ["O", 0.6071, 0.3256, 0.0124], ["Sc", 0.4446, 0.6094, 0.7928], ["O", 0.2281, 0.643, 0.2492], ["O", 0.9188, 0.2158, 0.7555], ["O", 0.2747, 0.8615, 0.2756], ["Ti", 0.9631, 0.9169, 0.2269], ["O", 0.7633, 0.2035, 0.2289], ["O", 0.7822, 0.482, 0.594], ["O", 0.4661, 0.0678, 0.5876], ["Ti", 0.3238, 0.4573, 0.4618], ["Sc", 0.5445, 0.7246, 0.5604], ["O", 0.4094, 0.4837, 0.3258], ["O", 0.1375, 0.0159, 0.1616], ["Sc", 0.3413, 0.7351, 0.1263], ["O", 0.2758, 0.5975, 0.7549], ["O", 0.8449, 0.6503, 0.7514], ["O", 0.4631, 0.9711, 0.8256], ["O", 0.3445, 0.3157, 0.518], ["Ti", 0.1206, 0.1321, 0.3236], ["Sc", 0.1052, 0.9025, 0.5544], ["Ti", 0.0357, 0.7142, 0.0119], ["Sc", 0.7578, 0.5909, 0.072], ["Sc", 0.8791, 0.0687, 0.6599], ["Ti", 0.8678, 0.3431, 0.6566], ["O", 0.9992, 0.2564, 0.1024], ["O", 0.5933, 0.6226, 0.6988], ["O", 0.3857, 0.5681, 0.107], ["O", 0.4493, 0.0552, 0.2875], ["Sc", 0.5548, 0.5839, 0.2971], ["O", 0.1791, 0.5237, 0.5369], ["O", 0.2276, 0.9296, 0.8819], ["Ti", 0.8495, 0.8429, 0.4559], ["O", 0.0439, 0.0085, 0.6992], ["O", 0.7055, 0.6663, 0.2315], ["O", 0.8246, 0.2389, 0.5526], ["O", 0.1356, 0.4611, 0.1257], ["O", 0.8229, 0.8733, 0.2811], ["Sc", 0.3051, 0.1511, 0.5653], ["O", 0.4069, 0.739, 0.907], ["O", 0.8172, 0.4172, 0.1204], ["O", 0.0378, 0.7857, 0.1773], ["O", 0.0308, 0.8777, 0.3755], ["Ti", 0.2259, 0.0182, 0.0324], ["O", 0.196, 0.7386, 0.0267], ["O", 0.7001, 0.0666, 0.6421], ["Ti", 0.6751, 0.8108, 0.1763], ["O", 0.0707, 0.6607, 0.8685], ["O", 0.491, 0.7649, 0.2737], ["O", 0.7557, 0.3837, 0.7923], ["O", 0.2626, 0.9731, 0.6448], ["O", 0.6887, 0.5764, 0.9172], ["O", 0.1271, 0.1151, 0.9274]]}, "structure_after_r2scan": {"lattice_angstrom": [[11.273, -0.121, -0.172], [-0.121, 11.335, 0.079], [-0.172, 0.079, 11.708]], "sites_fractional": [["O", 0.1501, 0.7647, 0.6852], ["O", 0.9678, 0.8452, 0.9244], ["O", 0.9533, 0.831, 0.5768], ["O", 0.9293, 0.4718, 0.4002], ["Ti", 0.4977, 0.8621, 0.9676], ["Ti", 0.2549, 0.6527, 0.6051], ["Sc", 0.8456, 0.1712, 0.4025], ["Ti", 0.4512, 0.8933, 0.3076], ["O", 0.1904, 0.4222, 0.3499], ["O", 0.6604, 0.1052, 0.4135], ["O", 0.1788, 0.073, 0.4886], ["Ti", 0.5951, 0.1092, 0.2716], ["O", 0.9553, 0.0976, 0.2653], ["O", 0.33, 0.1183, 0.0732], ["O", 0.3321, 0.3456, 0.132], ["Ti", 0.6455, 0.0066, 0.7889], ["Sc", 0.2339, 0.7338, 0.8475], ["O", 0.2286, 0.1845, 0.7239], ["O", 0.5746, 0.7642, 0.0683], ["Sc", 0.977, 0.7827, 0.7489], ["O", 0.5877, 0.4951, 0.1354], ["Ti", 0.3573, 0.1952, 0.1993], ["O", 0.3822, 0.9011, 0.0629], ["Ti", 0.4197, 0.9258, 0.685], ["O", 0.8822, 0.0063, 0.0808], ["O", 0.6253, 0.1611, 0.8252], ["Ti", 0.8796, 0.1641, 0.1311], ["O", 0.7942, 0.7884, 0.0586], ["O", 0.4277, 0.4488, 0.9038], ["O", 0.8521, 0.6873, 0.4331], ["O", 0.8154, 0.9728, 0.8038], ["O", 0.0259, 0.2486, 0.4164], ["O", 0.1944, 0.7635, 0.4696], ["Ti", 0.9776, 0.4395, 0.0639], ["O", 0.627, 0.6117, 0.4488], ["O", 0.5892, 0.8876, 0.6705], ["O", 0.9221, 0.5972, 0.0404], ["O", 0.703, 0.8621, 0.4913], ["O", 0.0021, 0.4043, 0.9217], ["Ti", 0.8259, 0.9179, 0.9592], ["Ti", 0.1724, 0.0482, 0.7803], ["Ti", 0.6126, 0.9965, 0.5369], ["O", 0.6021, 0.9499, 0.2274], ["Ti", 0.1691, 0.7755, 0.3155], ["O", 0.4823, 0.8794, 0.4555], ["O", 0.6963, 0.4339, 0.3273], ["O", 0.5327, 0.2518, 0.2139], ["O", 0.6581, 0.9379, 0.943], ["Ti", 0.4554, 0.4221, 0.0468], ["O", 0.3917, 0.5998, 0.5239], ["Ti", 0.2583, 0.4821, 0.212], ["Ti", 0.6784, 0.3646, 0.1913], ["Ti", 0.6981, 0.2793, 0.9013], ["O", 0.3908, 0.7727, 0.6525], ["O", 0.8219, 0.2001, 0.9733], ["O", 0.8947, 0.0303, 0.4854], ["O", 0.2204, 0.1797, 0.2775], ["Ti", 0.7824, 0.5462, 0.4488], ["Sc", 0.0001, 0.2332, 0.9121], ["O", 0.0126, 0.3918, 0.6121], ["Ti", 0.0566, 0.4114, 0.4615], ["Ti", 0.7287, 0.5633, 0.757], ["O", 0.5997, 0.3206, 0.0112], ["Sc", 0.4674, 0.5933, 0.815], ["O", 0.2382, 0.6452, 0.2551], ["O", 0.9238, 0.2179, 0.7567], ["O", 0.2906, 0.8674, 0.2666], ["Ti", 0.982, 0.919, 0.2138], ["O", 0.7533, 0.2025, 0.226], ["O", 0.7881, 0.4945, 0.6003], ["O", 0.4674, 0.0607, 0.5899], ["Ti", 0.323, 0.458, 0.4574], ["Sc", 0.5376, 0.7182, 0.5536], ["O", 0.407, 0.4752, 0.3235], ["O", 0.1147, 0.9751, 0.1217], ["Sc", 0.3464, 0.7278, 0.1296], ["O", 0.2948, 0.5959, 0.7506], ["O", 0.8335, 0.6793, 0.7581], ["O", 0.4737, 0.9678, 0.8293], ["O", 0.3478, 0.3185, 0.5213], ["Ti", 0.1027, 0.1203, 0.3594], ["Sc", 0.1211, 0.9031, 0.5557], ["Ti", 0.0345, 0.7159, 0.0061], ["Sc", 0.7369, 0.5978, 0.0561], ["Sc", 0.8845, 0.0766, 0.6575], ["Ti", 0.8699, 0.3485, 0.6603], ["O", 0.9975, 0.2642, 0.0985], ["O", 0.5872, 0.6118, 0.689], ["O", 0.3743, 0.5575, 0.1048], ["O", 0.4373, 0.0716, 0.2984], ["Sc", 0.5544, 0.5764, 0.2946], ["O", 0.1814, 0.5232, 0.534], ["O", 0.2324, 0.9215, 0.8775], ["Ti", 0.8524, 0.8497, 0.45], ["O", 0.0392, 0.9901, 0.706], ["O", 0.7121, 0.6623, 0.227], ["O", 0.8257, 0.2459, 0.5538], ["O", 0.12, 0.4808, 0.1278], ["O", 0.8313, 0.8787, 0.28], ["Sc", 0.3111, 0.1566, 0.5827], ["O", 0.4167, 0.7344, 0.9025], ["O", 0.8073, 0.4205, 0.1113], ["O", 0.0361, 0.7707, 0.1956], ["O", 0.0671, 0.9226, 0.3546], ["Ti", 0.2254, 0.999, 0.0217], ["O", 0.1968, 0.7383, 0.0261], ["O", 0.7044, 0.071, 0.6418], ["Ti", 0.6969, 0.8101, 0.184], ["O", 0.065, 0.6653, 0.8649], ["O", 0.483, 0.741, 0.2661], ["O", 0.7593, 0.3916, 0.7947], ["O", 0.2662, 0.9745, 0.6601], ["O", 0.6579, 0.5783, 0.9004], ["O", 0.1284, 0.1079, 0.9255]]}, "run_times": ["r²SCAN and HSE06 on the channel's crystal in our DFT code (4 atoms): 11 s on 16 vCPUs (Intel Xeon).", "melt and quench of the insulator on the channel with PET-MAD, 10 runs (291 atoms): 641 to 2,564 s each on 16 vCPUs (AMD EPYC, Intel Xeon).", "r²SCAN relaxation of the stack in our DFT code, 10 runs (381 atoms): 397 to 714 s each on 16 vCPUs (AMD EPYC, Intel Xeon).", "melt, quench and vibrations of the glass with PET-MAD, on its energy's gradient, 6 runs (114 atoms): 3,923 to 4,163 s each on 4 vCPUs (AMD EPYC).", "r²SCAN relaxation of the glass in our DFT code, 6 runs (114 atoms): 209 to 2,158 s each on 16 vCPUs (AMD EPYC, Intel Xeon).", "levels of the glass in our DFT code, once with HSE06 and twice with dielectric-dependent PBE0, 6 runs (114 atoms): 312 to 737 s each on 16 vCPUs (AMD EPYC, Intel Xeon)."]}